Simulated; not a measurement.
{"formula": "Li4Mn3Sb(PO4)4", "space_group": "P1", "property": "refractive index and optical absorption", "method": {"name": "r²SCAN+U by independent particles, moved to HSE06's gap, without excitons, local fields, phonons or spin–orbit coupling", "program": "dft", "known_error": "We have no test on magnets, and in our tests on 54 other crystals with direct gaps over 1.2 eV, it missed the refractive index measured below the gap by 3% on average."}, "notes": ["In a magnet one shift for all transitions is crude, and those within an ion's own shell, which colour many such crystals, are missing. If p, d or f levels of Sb form a band edge, spin–orbit coupling mixes them, which can brighten a weak or forbidden transition, though not one that parity forbids, and can shrink the spread between polarisations.", "The onsets share the error of HSE06's gap. In our tests on eight chalcogenides of divalent manganese, HSE06 missed the measured gap by 0.3 eV on average, and was about 1 eV too narrow in the one oxide.", "Coordinates of k are in the reciprocal axes of the conventional cell.", "The remaining notes are on the crystal's structure and ground state.", "In our tests on oxides of divalent Mn or Ni, the gap in r²SCAN with a U was mostly too narrow, by up to 1.8 eV.", "r²SCAN+U can choose the wrong magnetic order, or give one to a crystal that really has none."], "caution": "The crystal's structure or ground state is in some doubt; see the notes after the results.", "structure": {"cell": {"a": 4.801, "b": 6.106, "c": 11.2, "alpha": 97.69, "beta": 97.7, "gamma": 90.26}, "sites": [["Li", "1a", 0, 0, 0], ["Li", "1a", 0.0168, 0.5265, 0.0198], ["Li", "1a", 0.6262, 0.6225, 0.4966], ["Li", "1a", 0.6908, 0.1115, 0.4679], ["Mn", "1a", 0.1265, 0.3301, 0.276], ["Mn", "1a", 0.1875, 0.9349, 0.6798], ["Mn", "1a", 0.6058, 0.8139, 0.2139], ["Sb", "1a", 0.5836, 0.3199, 0.7787], ["P", "1a", 0.0657, 0.413, 0.5718], ["P", "1a", 0.2269, 0.8632, 0.3942], ["P", "1a", 0.4072, 0.7474, 0.9285], ["P", "1a", 0.634, 0.2878, 0.099], ["O", "1a", 0.2558, 0.9241, 0.8597], ["O", "1a", 0.2944, 0.5133, 0.8593], ["O", "1a", 0.2972, 0.7709, 0.0531], ["O", "1a", 0.3188, 0.2909, 0.1016], ["O", "1a", 0.3367, 0.6442, 0.3315], ["O", "1a", 0.3463, 0.0474, 0.3305], ["O", "1a", 0.3855, 0.8949, 0.5258], ["O", "1a", 0.3904, 0.4189, 0.5873], ["O", "1a", 0.7242, 0.7544, 0.9404], ["O", "1a", 0.726, 0.2557, 0.9697], ["O", "1a", 0.7833, 0.1034, 0.1645], ["O", "1a", 0.788, 0.5051, 0.1645], ["O", "1a", 0.9088, 0.8669, 0.3883], ["O", "1a", 0.9262, 0.3723, 0.4379], ["O", "1a", 0.9547, 0.6333, 0.6279], ["O", "1a", 0.9641, 0.211, 0.6282]], "relaxed_in": "r²SCAN+U (U = 1.7 eV on Mn)", "starting_structure": "a calculated one from the Alexandria database"}, "values": {"refractive_index_at_long_wavelengths": 1.75, "electronic_permittivity": 3.06, "refractive_index_at_589_nm": 1.78, "refractive_index_at_589_nm_by_polarisation": {"at 26° from a": 1.76, "at 38° from c": 1.78, "at 54° from b": 1.81}, "birefringence_at_long_wavelengths": 0.038, "birefringence_at_589_nm": 0.051, "abbe_number": null, "onset_of_direct_absorption_at_1_per_μm_eV": 3.42, "onset_above_band_gap_eV": 1.16, "onset_of_direct_absorption_at_10_per_μm_eV": 3.73, "direct_absorption_at_589_nm_per_μm": 0, "efficiency_of_an_ideal_solar_cell_0.5_μm_thick_by_direct_absorption_percent": 0.9}, "ground_state": {"method": "r²SCAN+U", "program": "dft", "energy_above_hull_meV_per_atom": 74, "magnetic_order": "ferrimagnetic"}, "notes_on_the_results": {"notes": ["Every transition is moved up by 0.91 eV, which makes the least direct gap 3.38 eV, as in HSE06. The band gap in HSE06 is 2.25 eV, and without a phonon or the flip of a spin nothing is absorbed between the two.", "The transition across r²SCAN+U's least direct gap, at the zone-boundary point k = (0, 0.5, −0.5), is weak: its Kane energy 2|p|²/m is 0.05 eV, as a mean over polarisations. No transition at that point up to 3.0 eV higher has a mean Kane energy of 1 eV.", "Some polarisation reaches 1 per μm at 3.38 eV, and at 3.77 eV all of them do, a spread of 0.39 eV. The first polarisation lies at 34° from c and the last at 30° from a, 68° apart. In between, the strongest absorption falls back to 1.4 per μm, at 3.65 eV.", "Up to 10 eV, the mean ε₂, smoothed by 0.1 eV, has peaks of 0.85 at 3.8 eV and 1.1 at 5.8 eV.", "The mean index rises by 0.0264 from 656 to 486 nm, for an Abbe number of 29.7, which doesn't count, since with the flip of a spin the crystal could absorb some of that light across its band gap.", "Sunlight (AM1.5G) offers 9.7 mA/cm² above the band gap of 2.25 eV, of which a film 500 nm thick on a mirror, with no reflection at its front, absorbs 0.5 by direct transitions. With only the radiative loss of a perfect absorber with that gap, a film's efficiency would be 0.9%.", "The remaining notes are on the crystal's structure and ground state.", "The crystal's relaxation began in space group Pm with 28 atoms in the primitive cell, and didn't keep that symmetry."]}, "run_times": {"this_property": ["HSE06 single point with band energies (28 atoms, 24 k-points, bands at 4 k-points, spin-polarised): 1.9 min on 16 vCPUs (Intel Xeon).", "r²SCAN+U single point with independent-particle optics (28 atoms, 126 k-points, 63-point k-mesh for the optics, 186 bands, k·p interpolation between the k-points, spin-polarised): 3.9 min on 16 vCPUs (Intel Xeon).", "r²SCAN+U single point with independent-particle optics (28 atoms, 126 k-points, 1 k-point for the optics, 53 empty bands, spin-polarised): 3.4 min on 16 vCPUs (Intel Xeon).", "Together these used 2.4 vCPU-hours."]}}